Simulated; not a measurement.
{"formula": "CaCuSi4O10", "space_group": "P4/ncc", "property": "a calculation that gave no result", "of": {"calculation": "magnetocrystalline anisotropy", "settings": {"functional": "r2SCAN", "self-consistent": true}}, "method": {"name": "magnetocrystalline anisotropy, for the crystal as relaxed in r²SCAN+U (U = 3 eV on Cu)", "program": "dft"}, "notes": ["The remaining notes are on the crystal's structure and ground state.", "In our tests on ten oxides and oxychlorides of divalent Cu, the gap in r²SCAN with a U missed measured ones by 0.4 eV on average, and was from 1.0 too narrow to 0.4 too wide.", "r²SCAN+U can choose the wrong magnetic order, or give one to a crystal that really has none."], "caution": "The crystal's structure or ground state is in some doubt; see the notes after the results.", "structure": {"origin_choice": 2, "cell": {"a": 7.312, "c": 15.147}, "sites": [["Ca", "4b", 0.75, 0.25, 0], ["Cu", "4c", 0.25, 0.25, 0.0817], ["Si", "16g", 0.0022, 0.0734, 0.3531], ["O", "8f", 0.5392, 0.4608, 0.25], ["O", "16g", 0.0027, 0.707, 0.6258], ["O", "16g", 0.0063, 0.1485, 0.0816]], "relaxed_in": "r²SCAN+U (U = 3 eV on Cu)", "starting_structure": "a measured one from the Crystallography Open Database"}, "ground_state": {"method": "r²SCAN+U", "program": "dft", "energy_above_hull_meV_per_atom": 7, "magnetic_order": "ferromagnetic", "kind_of_order_is_decided_in_this_method": false}, "notes_on_the_results": {"notes": ["The anisotropy is not settled, since letting the spins cant changes it by more than their canting explains, as where the runs fill the orbitals in different ways. The finest k-mesh has 16 points, with a smearing of 0.05 eV.", "The remaining notes are on the crystal's structure and ground state.", "The magnetic order is undecided, since the lowest states are too close to rank with confidence."]}, "run_times": {"this_calculation": ["r²SCAN single point with force-theorem magnetic anisotropy, stopped by an error (64 atoms, 16 k-points, spin-polarised): 2.1 min on 16 vCPUs (AMD EPYC).", "r²SCAN single point (64 atoms, 16 k-points, spin-polarised): 60 s on 16 vCPUs (AMD EPYC).", "pymatgen, Ewald sums of magnetic dipoles: 2 s on 4 vCPUs (AMD EPYC).", "r²SCAN+SOC single point, 4 runs (64 atoms, 16 k-points): 6.2 to 11 min each on 16 vCPUs (AMD EPYC), summing to 35 min.", "Together these used 10 vCPU-hours."]}}